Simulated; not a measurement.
{"material": "rutile TiO₂ with 1 Zn for Ti and 2 interstitial H in 16 formula units, in the lowest arrangement found, stress-free", "wanted": "its energy against competing phases", "series": ["rutile TiO₂ with 1 M for Ti and 2 interstitial H in 16 formula units, in the lowest arrangement found, stress-free: M changes", "rutile TiO₂ with 1 Zn for Ti in 16 formula units, made neutral, in the lowest arrangement found, stress-free: what makes it neutral changes", "rutile TiO₂ with n times 1 Zn for Ti and 2 interstitial H, in the lowest arrangement found, stress-free: the share changes"], "method": "Plane-wave PAW DFT in VASP 6.6.1 (a patched build, r10 and r13), at 0 K and without spin, in a neutral periodic cell, Ti₁₅ZnH₂O₃₂. It has a cutoff of 600 eV, mostly the GW potentials, a correction for Pulay stress, and 8 k-points, moved a quarter of a step off Γ. The learned potential PET-MAD relaxed all 294 distinct arrangements of the added and missing atoms. It then searched for distortions from 222 shaken starts, and PBEsol relaxed its lowest 6 minima and went on from the lowest. The arrangements had two searches, of which the second and longer favoured symmetric ones, and replaced the first only if PBEsol put it 3 meV per formula unit lower. Each functional relaxed the atoms and the lattice itself, and went on downhill wherever a vibration at Γ was unstable, alone or with a strain, whose stiffness was taken from the learned potential. So only distortions with this cell's period were tried. Each other phase has its own search and relaxations, in a cell and on a k-mesh of its own. HSE06's energies are for the r²SCAN+rVV10 structures, as PBEsol's on a fine k-mesh plus the hybrid's change from it on a coarse one.", "definitions": "A formula unit is that of the undoped host, TiO₂, with its share of any added or missing atoms. Energies have no zero-point or thermal part, and no surfaces. A cell's framework is the bonds of the cations on Ti's sites, up to 1.3 times each one's mean length. The cell counts as its phase while it keeps most of the ideal framework's bonds, gains few others, and keeps roughly its shape, so it may be tilted, distorted, or rebuilt around a dopant. Coordinations are Hoppe's effective ones.", "known_errors": ["Against measurements, where the first method is judged by marks that were set beforehand.", "The enthalpy from undoped rutile to anatase, brookite and α-PbO₂-type TiO₂, in r²SCAN+rVV10, PBEsol, the LDA and HSE06: 3 changes are off by 169%, 287%, 240% and 305% of their mean size (mark 50%); the sign is right in 0, 0, 0 and 0 of 3 (mark 100%). That misses.", "Every method here puts undoped anatase, brookite and α-PbO₂-type TiO₂ below rutile, though all three are measured to lie above it.", "In four cases, finer k-meshes moved these energies by up to 1.5 meV per formula unit (6% of that difference), and HSE06's by up to 4 meV (1% of that one).", "A doped cell is one arrangement, and not an average over them. So the arrangement, and the cell's shape, can decide the sign of a change, and of a trend with the share.", "The learned potential slightly favours polar forms. Of the first 135 cells that were searched again from another seed, two ended lower, by 1 and 4 meV per formula unit. "], "the anatase phase's energy over the rutile one's, in meV per formula unit": {"r²SCAN+rVV10": 25.9, "PBEsol": -29.5, "LDA": -4.1, "HSE06": -56.3, "methods_agree_on_the_sign": "no"}, "changes": {"from": "rutile TiO₂, stress-free", "the anatase phase's energy over the rutile one's, in meV per formula unit": {"r²SCAN+rVV10": 30.2, "PBEsol": 33.3, "LDA": 30.5, "HSE06": 35.0, "methods_agree_on_the_sign": "yes"}}, "each_phase_in_r²SCAN+rVV10": {"rutile": {"space_group": "P-1", "a_b_c_A": [4.675, 4.549, 2.957], "volume_per_formula_unit_A3": 31.43, "mean_bond_A_and_coordination": {"Ti": [1.949, 5.8], "Zn": [2.058, 6.0], "H": [0.979, 1.0]}, "framework's_bonds": {"ideal": 96, "lost": 0, "new": 0}, "largest_shift_from_an_ideal_site_A": 0.28, "HSE06_gap_eV": 3.61}, "anatase": {"space_group": "P1", "a_b_c_A": [3.778, 3.773, 9.599], "volume_per_formula_unit_A3": 34.21, "mean_bond_A_and_coordination": {"Ti": [1.945, 5.9], "Zn": [2.031, 5.7], "H": [0.978, 1.0]}, "framework's_bonds": {"ideal": 96, "lost": 0, "new": 0}, "largest_shift_from_an_ideal_site_A": 0.52, "HSE06_gap_eV": 3.67}}, "run_times": ["a search with the learned potential PET-MAD, 2 runs (50 atoms): 337 to 455 s each on 16 vCPUs (Intel Xeon).", "a search with the learned potential PET-MAD, 2 runs (50 atoms): 566 to 620 s each on 32 vCPUs (AMD EPYC, Intel Xeon).", "PBEsol relaxation in VASP, 15 runs (50 atoms): 254 to 1,328 s each on 32 vCPUs (AMD EPYC, Intel Xeon).", "PBEsol forces on displaced atoms in VASP, 38 runs (50 atoms): 1,186 to 2,909 s each on 32 vCPUs (AMD EPYC, Intel Xeon).", "r²SCAN+rVV10 relaxation in VASP, 4 runs (50 atoms): 926 to 2,586 s each on 32 vCPUs (AMD EPYC, Intel Xeon).", "PBEsol permittivity and Born charges by perturbation theory in VASP, 3 runs (50 atoms): 2,860 to 4,300 s each on 32 vCPUs (AMD EPYC).", "r²SCAN+rVV10 forces on displaced atoms in VASP, 21 runs (50 atoms): 1,069 to 2,362 s each on 32 vCPUs (AMD EPYC, Intel Xeon).", "r²SCAN+rVV10 forces on a crystal that slides across the grid in VASP, 4 runs (50 atoms): 568 to 3,941 s each on 16 vCPUs (AMD EPYC, Intel Xeon).", "r²SCAN+rVV10 relaxation under constant forces in VASP, 3 runs (50 atoms): 1,453 to 2,651 s each on 32 vCPUs (Intel Xeon).", "r²SCAN+rVV10 levels on a fine mesh in VASP (50 atoms): 1,663 s on 32 vCPUs (AMD EPYC).", "PBEsol relaxation under constant forces in VASP, 4 runs (50 atoms): 672 to 1,389 s each on 32 vCPUs (AMD EPYC, Intel Xeon).", "PBEsol levels on a fine mesh in VASP, 3 runs (50 atoms): 544 to 1,011 s each on 32 vCPUs (AMD EPYC, Intel Xeon).", "LDA relaxation in VASP, 2 runs (50 atoms): 320 to 905 s each on 32 vCPUs (Intel Xeon).", "LDA forces on displaced atoms in VASP, 10 runs (50 atoms): 158 to 2,502 s each on 32 vCPUs (AMD EPYC, Intel Xeon).", "LDA permittivity and Born charges by perturbation theory in VASP (50 atoms): 2,369 s on 32 vCPUs (AMD EPYC).", "LDA relaxation under constant forces in VASP, 2 runs (50 atoms): 385 to 1,311 s each on 32 vCPUs (AMD EPYC).", "LDA levels on a fine mesh in VASP (50 atoms): 863 s on 32 vCPUs (AMD EPYC).", "HSE06 single point in VASP, 2 runs (50 atoms): 1,230 to 1,344 s each on 32 vCPUs (AMD EPYC).", "dielectric-dependent hybrid single point in VASP (50 atoms): 1,757 s on 32 vCPUs (Intel Xeon)."]}